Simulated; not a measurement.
{"material": "amorphous La₂₉Hf₂₆Al₂₄Zr₂₁ oxynitride with 6% N", "family": "amorphous high-κ oxides", "design": {"base": "Hf", "second": "Al", "second_percent": 24, "third": "La", "third_percent": 29, "fourth": "Zr", "fourth_percent": 21, "nitrogen": 6}, "nominal_atomic_percent": {"Al": 8.94, "Hf": 9.69, "La": 10.8, "N": 3.76, "O": 58.98, "Zr": 7.82}, "method": "One cell of this glass, which learned potentials quenched from the melt and DFT then relaxed. One cell's values scatter about the glass's. Springs kept the hot anions from pairing. So fast a quench leaves more disorder than a real glass has, and the composition may really crystallise or unmix. VASP then calculated the cells in r²SCAN+rVV10 at one k-point, without spin. A cell counts as relaxed if no force is over 0.15 eV/Å. A learned potential proposes how the ions follow a strain or a field, and directions in which it slides are pinned. That can leave one cell's modulus a fifth too high. The moduli are Voigt's averages, an upper bound. Neighbours are counted within 1.32 times the cation's usual distance to its three nearest anions, and their means are over the cations. The mean bond length averages each kind of bond's median. The formation energy is from the elements' crystals and molecules, whose runs had their own cutoff and k-meshes, with no correction. The electrons' responses are plain r²SCAN's. The spectrum is of independent electrons on a finer mesh, with the empty bands raised by HSE06's shift. Tauc's line is fitted where α is 30,000 to 200,000 per cm, and no gap is given where it ends well below the cells' lowest transitions. The index is at 633 nm, from ε∞ in a finite field, with that spectrum's dispersion.", "check_against_measurements": {"summary": "Against measurements on dense films and bulk glasses of oxides and oxynitrides, this method's mean error, and its root-mean-square error in a change, were: density 1% low and 5% (45 cases); Young's modulus 18% low and 21% (29 cases); index 1% high and 3% (34 cases); dielectric constant κ 3% low and 37% (76 cases); Tauc gap 13% low and 23% (31 cases, and 1 with no value). Over amorphous materials of all sorts, they were 1% high and 2% for 50 bond lengths, and 1% high and 13% for 53 coordination numbers. No formation energy or thermal conductivity was compared.", "properties": {"density": {"bar": "met", "least_change_taken_as_resolved": "12%"}, "Young's modulus": {"bar": "missed, with an error in a change of 21% (23% among films), against a bar of 11% and 64% for predicting no change", "least_change_taken_as_resolved": "26%"}, "refractive index": {"bar": "missed, with an error in a change of 4.1% among films, against a bar of 3.5% and 19% for predicting no change", "least_change_taken_as_resolved": "7%"}, "dielectric constant κ": {"bar": "missed, with an error in a change of 37% (45% among films), against a bar of 15% and 90% for predicting no change", "least_change_taken_as_resolved": "57%"}, "Tauc gap": {"bar": "missed, with an error in a change of 23%, against a bar of 9% and 39% for predicting no change", "least_change_taken_as_resolved": "26%"}, "mean bond length": {"bar": "missed, with an error in a change of 2.7% among films, against a bar of 2% and 22% for predicting no change", "least_change_taken_as_resolved": "4%"}, "mean coordination number": {"bar": "missed, with an error in a change of 13% (15% among films), against a bar of 10% and 69% for predicting no change", "least_change_taken_as_resolved": "17%"}}}, "atoms_in_the_cell": {"Al": 9, "Hf": 10, "La": 11, "N": 4, "O": 60, "Zr": 8}, "density_g_per_cm3": 6.26, "youngs_modulus_gpa": 129.005, "mean_coordination": 6.079, "mean_bond_length_angstrom": 2.204, "formation_energy_ev_per_atom": -3.482, "static_dielectric_constant": 17.238, "refractive_index": 2.036, "tauc_gap_ev": 4.464, "bulk_modulus_gpa": 114.628, "shear_modulus_gpa": 49.147, "electronic_dielectric_constant": 4.011, "hse06_gap_between_levels_at_gamma_ev": 4.4, "failures": [], "structure_from_the_learned_potential": {"cubic_cell_side_angstrom": 11.219, "positions_angstrom": {"Al": [[0.951, 9.487, 2.595], [4.633, 9.657, 8.439], [1.196, 0.815, 0.578], [9.135, 7.141, 9.377], [6.178, 7.183, 8.26], [8.186, 7.197, 6.204], [9.586, 4.634, 11.216], [11.12, 5.002, 8.396], [1.704, 1.096, 4.319]], "Hf": [[5.644, 3.833, 7.091], [7.293, 2.146, 4.672], [9.592, 10.357, 1.671], [9.912, 10.541, 9.458], [3.938, 3.701, 4.072], [6.84, 5.532, 3.32], [7.367, 10.057, 7.3], [2.14, 8.912, 5.229], [1.753, 3.849, 10.58], [1.24, 0.102, 8.243]], "La": [[3.512, 6.615, 2.141], [10.11, 0.195, 5.567], [3.485, 6.439, 9.604], [10.108, 6.916, 3.208], [6.872, 10.745, 10.833], [4.204, 1.485, 9.522], [6.872, 7.425, 0.431], [4.326, 0.61, 5.95], [8.576, 2.514, 8.81], [6.041, 3.896, 0.007], [6.756, 9.8, 3.661]], "N": [[6.836, 8.439, 5.996], [3.006, 0.566, 0.802], [2.964, 4.425, 5.779], [4.067, 2.517, 7.426]], "O": [[9.054, 8.787, 10.017], [8.009, 6.931, 7.986], [2.183, 5.546, 0.275], [7.487, 3.648, 3.351], [4.607, 3.281, 2.171], [4.115, 9.391, 5.323], [0.401, 9.485, 8.857], [5.409, 2.792, 5.233], [6.449, 8.927, 8.898], [10.699, 6.74, 8.616], [8.132, 5.751, 5.104], [9.387, 9.683, 7.34], [10.649, 8.71, 1.832], [9.377, 2.395, 5.103], [7.508, 3.297, 6.456], [0.359, 4.535, 6.636], [2.355, 8.762, 1.834], [10.901, 4.254, 10.053], [6.056, 0.873, 3.572], [0.535, 0.221, 10.261], [4.273, 7.77, 0.233], [1.46, 7.352, 6.536], [2.179, 4.709, 3.21], [5.795, 6.214, 9.744], [5.611, 5.9, 6.989], [9.065, 10.753, 3.526], [7.725, 9.519, 1.437], [8.346, 3.427, 10.922], [4.53, 10.243, 10.113], [7.603, 0.256, 5.779], [10.344, 4.771, 1.597], [4.373, 7.961, 7.9], [5.587, 11.008, 7.675], [8.762, 6.139, 10.751], [9.856, 7.544, 5.748], [0.809, 9.973, 6.415], [3.29, 1.678, 3.847], [10.952, 4.915, 4.25], [1.019, 2.621, 0.872], [10.529, 0.813, 7.926], [1.879, 2.029, 9.013], [3.759, 3.693, 10.357], [3.063, 7.089, 4.594], [9.193, 0.156, 11.212], [5.763, 1.507, 0.299], [9.497, 4.375, 7.794], [8.034, 0.134, 8.882], [5.823, 5.678, 1.541], [3.123, 10.683, 7.968], [0.353, 11.042, 1.777], [1.688, 1.357, 6.137], [5.151, 10.321, 1.769], [5.659, 7.661, 3.541], [1.673, 10.582, 3.994], [5.085, 5.354, 4.304], [6.28, 3.148, 8.885], [0.425, 2.047, 3.664], [1.764, 4.787, 8.696], [8.042, 6.833, 2.409], [0.798, 8.185, 3.916]], "Zr": [[0.491, 3.701, 2.61], [5.001, 7.375, 5.436], [1.552, 5.67, 5.232], [11.041, 8.318, 7.269], [9.507, 4.258, 5.789], [3.642, 9.785, 0.664], [2.173, 3.165, 7.223], [4.59, 1.255, 1.993]]}}, "structure_relaxed_by_dft": {"cubic_cell_side_angstrom": 11.203, "positions_angstrom": {"Al": [[0.935, 9.452, 2.582], [4.622, 9.635, 8.428], [1.187, 0.817, 0.579], [9.127, 7.14, 9.37], [6.171, 7.173, 8.248], [8.181, 7.181, 6.199], [9.585, 4.632, 0.001], [11.114, 5.017, 8.39], [1.712, 1.077, 4.301]], "Hf": [[5.648, 3.827, 7.093], [7.282, 2.152, 4.663], [9.568, 10.348, 1.666], [9.909, 10.536, 9.452], [3.924, 3.693, 4.066], [6.819, 5.535, 3.316], [7.361, 10.054, 7.279], [2.144, 8.898, 5.214], [1.754, 3.831, 10.561], [1.239, 0.11, 8.222]], "La": [[3.514, 6.603, 2.146], [10.11, 0.214, 5.551], [3.49, 6.407, 9.613], [10.082, 6.895, 3.194], [6.865, 10.732, 10.79], [4.19, 1.473, 9.51], [6.858, 7.423, 0.424], [4.342, 0.603, 5.935], [8.58, 2.52, 8.798], [6.047, 3.891, 0.008], [6.735, 9.776, 3.646]], "N": [[6.836, 8.429, 5.977], [3.005, 0.585, 0.789], [2.953, 4.417, 5.769], [4.054, 2.512, 7.413]], "O": [[9.034, 8.786, 10.011], [8.001, 6.925, 7.981], [2.18, 5.528, 0.295], [7.465, 3.648, 3.334], [4.606, 3.285, 2.172], [4.114, 9.395, 5.321], [0.393, 9.482, 8.839], [5.405, 2.794, 5.237], [6.437, 8.912, 8.886], [10.698, 6.75, 8.627], [8.096, 5.745, 5.093], [9.37, 9.659, 7.308], [10.617, 8.693, 1.831], [9.36, 2.398, 5.102], [7.507, 3.303, 6.445], [0.352, 4.541, 6.637], [2.332, 8.736, 1.801], [10.896, 4.251, 10.037], [6.039, 0.871, 3.577], [0.544, 0.22, 10.241], [4.297, 7.767, 0.242], [1.473, 7.352, 6.533], [2.177, 4.689, 3.215], [5.8, 6.182, 9.719], [5.622, 5.893, 6.969], [9.056, 10.716, 3.536], [7.702, 9.528, 1.417], [8.354, 3.416, 10.916], [4.52, 10.222, 10.102], [7.552, 0.264, 5.777], [10.321, 4.774, 1.605], [4.377, 7.938, 7.882], [5.575, 10.991, 7.685], [8.75, 6.129, 10.741], [9.864, 7.468, 5.753], [0.802, 9.961, 6.398], [3.295, 1.666, 3.838], [10.934, 4.896, 4.248], [0.996, 2.614, 0.868], [10.506, 0.815, 7.909], [1.856, 2.044, 9.012], [3.765, 3.708, 10.328], [3.068, 7.087, 4.596], [9.185, 0.181, 11.193], [5.762, 1.505, 0.292], [9.482, 4.403, 7.791], [8.033, 0.136, 8.858], [5.821, 5.671, 1.533], [3.113, 10.65, 7.968], [0.349, 11.015, 1.768], [1.694, 1.338, 6.124], [5.127, 10.316, 1.787], [5.643, 7.633, 3.532], [1.66, 10.548, 3.977], [5.068, 5.346, 4.294], [6.281, 3.12, 8.868], [0.42, 2.021, 3.669], [1.767, 4.798, 8.69], [8.01, 6.878, 2.427], [0.811, 8.135, 3.896]], "Zr": [[0.478, 3.684, 2.618], [4.995, 7.356, 5.436], [1.539, 5.673, 5.229], [11.028, 8.308, 7.252], [9.485, 4.272, 5.783], [3.625, 9.782, 0.669], [2.162, 3.157, 7.21], [4.599, 1.259, 1.992]]}}, "run_times": ["melt and quench on the learned potential PET-MAD-S 1.6 (with VASP's single points, to correct its pressure), 6 runs (97 to 102 atoms): 3,882 to 5,061 s each on 4 vCPUs (Intel Xeon).", "r²SCAN+rVV10 relaxation in VASP, 6 runs (97 to 102 atoms): 356 to 609 s each on 16 vCPUs (AMD EPYC, Intel Xeon).", "r²SCAN response to a field in VASP, 4 runs (102 atoms): 2,538 to 3,317 s each on 16 vCPUs (AMD EPYC).", "r²SCAN+rVV10 force constants in VASP, 4 runs (102 atoms): 740 to 1,702 s each on 16 vCPUs (AMD EPYC).", "r²SCAN+rVV10 elastic constants in VASP, 6 runs (97 to 102 atoms): 1,021 to 2,567 s each on 16 vCPUs (AMD EPYC, Intel Xeon).", "HSE06 levels in VASP, 4 runs (102 atoms): 275 to 439 s each on 16 vCPUs (AMD EPYC).", "r²SCAN optical spectrum in VASP, 4 runs (102 atoms): 582 to 1,305 s each on 16 vCPUs (AMD EPYC, Intel Xeon)."]}